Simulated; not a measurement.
{"formula": "Ta2NbMn", "space_group": "P4/mmm", "property": "relaxed structure and formation energy", "method": {"name": "r²SCAN", "program": "dft", "known_error": "On alloys and other crystals with few anions or none in our tests, it missed measured formation enthalpies by 0.05 eV per atom and volumes by 1.5% on average. Its competing phases and elements may have used any of our builds. Put on one zero, their energies agreed within 0.13 meV per atom in nine of ten, but about one magnetic run in fifty ended in another state."}, "notes": ["A learned potential took the relaxation's first steps, and DFT finished it. No distortion of lower symmetry was looked for, except any that an order of spins or orbitals brings, so the crystal may be unstable against one.", "The values with spin–orbit coupling rest on a further run, with no atom moved. All the others leave it out.", "The hull is built from a list of measured and predicted phases of these elements, in the same method. Most of those were relaxed by a learned potential and then loosely by DFT, which in a few left the potential's cell as it was.", "In our tests the cohesive energies of 22 transition metals missed by 0.4 eV per atom on average, and a compound carries its elements' errors in proportion.", "The states at the Fermi level are averaged over about 0.1 eV.", "The formation energy is relative to bcc Ta, bcc Nb and antiferromagnetic δ-Mn (lower in r²SCAN than its usual form)."], "structure": {"cell": {"a": 3.136, "c": 6.55}, "sites": [["Ta", "2g", 0, 0, 0.2708], ["Nb", "1c", 0.5, 0.5, 0], ["Mn", "1d", 0.5, 0.5, 0.5]], "relaxed_in": "r²SCAN", "before_relaxation": {"source": "a calculated one from the Alexandria database", "space_group": "P4/mmm", "cell": {"a": 3.164, "c": 6.529}, "sites": [["Ta", "2g", 0, 0, 0.2684], ["Nb", "1c", 0.5, 0.5, 0], ["Mn", "1d", 0.5, 0.5, 0.5]]}}, "values": {"formation_energy_eV_per_atom": 0.001, "energy_above_hull_meV_per_atom": 69, "cohesive_energy_eV_per_atom": 6.39, "band_gap_eV": 0.0, "states_at_fermi_level_per_eV_per_atom": 0.65, "unenhanced_sommerfeld_coefficient_mJ_per_K2_per_mol_of_atoms": 1.54, "density_g_per_cm3": 13.14, "volume_Å3_per_atom": 16.11, "magnetic_order": "none", "formation_energy_with_spin_orbit_eV_per_atom": -0.008, "band_gap_with_spin_orbit_eV": 0.0, "states_at_fermi_level_with_spin_orbit_per_eV_per_atom": 0.66, "dimensions_of_bonding": 3, "is_polar": false, "nearest_neighbours_Å": {"Ta–Mn": 2.68, "Ta–Nb": 2.84}, "neighbours": {"Ta": "4 Mn at 2.68 Å, 4 Nb at 2.84 Å and 6 Ta (1 at 3.00, 4 at 3.14 and 1 at 3.55 Å)", "Nb": "8 Ta at 2.84 Å, 4 Nb at 3.14 Å and 2 Mn at 3.28 Å", "Mn": "8 Ta at 2.68 Å, 4 Mn at 3.14 Å and 2 Nb at 3.28 Å"}, "lowest_mixture_of_other_formulas": [{"formula": "TaMn", "space_group": "Pm-3m", "share_of_atoms": 0.5, "formation_energy_eV_per_atom": -0.131, "structure_is_by_analogy": true}, {"formula": "Ta2Nb3", "space_group": "C2/m", "share_of_atoms": 0.417, "formation_energy_eV_per_atom": -0.005, "structure_is_by_analogy": true}, {"formula": "Ta", "space_group": "P-42_1m", "share_of_atoms": 0.083, "formation_energy_eV_per_atom": -0.01, "lies_below_the_elements_reference": true, "structure_is_from": "the Materials Project"}], "energy_above_that_mixture_meV_per_atom": 69}, "notes_on_the_results": {"notes": ["Another structure of this formula, one built by analogy with a form of Ta₂NbRe, in space group Fm-3m, lies 45 meV per atom above the crystal.", "This is the lowest state found from 12 collinear starts. With the two compared states relaxed and with the full k-points, the best magnetic state is antiferromagnetic, with moments of up to 2.4 μB, and lies 133 meV per Mn higher."]}, "run_times": {"relaxation_and_ground_state": ["The learned potential PET-OMat, first guess at the structure, which DFT may not use (4 atoms): 10 s on 4 vCPUs (AMD EPYC).", "r²SCAN single point, 15 runs: from 6 s (4 atoms, 486 k-points, light settings) to 32 s (8 atoms, 216 k-points, spin-polarised, light settings) on 4 vCPUs (AMD EPYC), summing to 3.8 min.", "r²SCAN single point (16 atoms, 128 k-points, spin-polarised, light settings): 18 s on 16 vCPUs (AMD EPYC).", "r²SCAN relaxation, 3 runs (4 atoms): from 9 s (576 k-points, 4 steps) to 24 s (512 k-points, spin-polarised, 8 steps) on 4 vCPUs (AMD EPYC), summing to 54 s.", "r²SCAN relaxation, 3 runs: from 9 s (8 atoms, 256 k-points, spin-polarised, 2 steps) to 17 s (8 atoms, 256 k-points, spin-polarised, 7 steps) on 16 vCPUs (AMD EPYC), summing to 36 s.", "r²SCAN single point, 3 runs (4 atoms, spin-polarised, light settings): from 14 s (432 k-points) to 15 s (512 k-points) on 4 vCPUs (AMD EPYC), summing to 44 s.", "r²SCAN single point with band energies (4 atoms, 648 k-points, bands at 306 k-points): 9 s on 4 vCPUs (AMD EPYC).", "r²SCAN single point with density of states (4 atoms, 1,944 k-points): 14 s on 4 vCPUs (AMD EPYC).", "r²SCAN+SOC single point with density of states (4 atoms, 1,944 k-points): 14 s on 16 vCPUs (AMD EPYC).", "Together these used 42 vCPU-minutes."]}}